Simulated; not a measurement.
{"material": "amorphous Y₀.₉Hf₀.₁O₁.₅₅ on InAs", "family": "amorphous insulators on silicon, germanium and other cubic channels", "design": {"channel": "InAs", "host": "Y", "guest": "Hf", "share": 0.1, "nitrogen": 0}, "what": "one periodic stack of amorphous Y₀.₉Hf₀.₁O₁.₅₅ and InAs(001), with two interfaces", "formula": "Hf6In48Y52As40O102", "method": "A stack is periodic, with two abrupt interfaces on InAs(001), and has no native oxide, interlayer, hydrogen or fixed charge. Both of the channel's faces end in In. The insulator has just enough extra anions to take the electrons of the faces' cut bonds. The insulator was melted and quenched between the faces by the learned potential PET-MAD, with every mass set to 25 u, under restraints that keep the channel whole, its back bonds free of anions, the anions apart and the film unpolarised. Then r²SCAN relaxed it for up to about eight steps at one k-point, with the channel's inner planes held, and lined up the two sides by the potentials at their atoms. The insulator's edges are medians over 6 cells of the glass alone, which PET-MAD quenched and r²SCAN relaxed. They are from PBE0 with 1/ε∞ of exact exchange, in one snapshot of PET-MAD's zero-point and 300 K vibrations. The channel's edges are HSE06's at r²SCAN's lattice, with the valence edge raised as spin–orbit coupling raises r²SCAN's. The code is our DFT code, but for the channel's lattice and spin–orbit shift and the glass's ε∞, which are VASP's.", "check_against_measurements": {"summary": "This method failed its check, against internal photoemission from one group on 12 channels and photoemission from seven groups on silicon. Between channels, a change in the insulator's conduction edge over the channel's valence edge was 0.68 eV off (root mean square), where 0.5 was allowed and predicting no change gives 0.70. A change of insulator was 0.69 eV off for electrons, against 0.64, and 0.87 for holes, against 0.92. Without silica, both were about twice as far off as predicting no change. Against internal photoemission, the conduction edges of insulators other than silica lay 0.5 eV too low on silicon, on average, and 0.5 eV too high on germanium. Barriers for holes were 0.7 eV too high on average, and Al₂O₃'s and HfO₂'s on silicon 0.9 to 2.3 eV too high. Nine of the alloy channels weren't compared, SiGe among them. The channel's gap, which the barrier for electrons subtracts, is unchecked, as are the density, the permittivity and the bonds.", "properties": {}}, "caveats": ["The potential feels no long-range field, and it sets where the ions near the interface end up, and so the interface's dipole. Melting eight pairs again in r²SCAN moved their mean barriers by up to 0.7 eV, and the standard errors leave that out.", "A stack has a gap if r²SCAN gives it over 0.3 eV at its one k-point. The others are averaged in, and the mean is unsound if they are the majority.", "By our own rule, a cell is partly crystallised if its cations' strongest Bragg peak is over half a perfect crystal's. Glassy ones have 0.15 to 0.4 of it, and some lie between.", "The hybrid's gaps of these glasses can miss those of real films by about 2 eV either way. Silica's is 9.9 eV against a measured 8.9 (Afanas'ev and Stesmans, 2000)."], "this_stack": {"electron_barrier_ev": 3.524, "hole_barrier_ev": 1.986, "r2scan_gap_at_one_k_point_ev": 1.158}, "mean_of_all_stacks": {"electron_barrier_ev": 3.227, "hole_barrier_ev": 2.283, "percent_with_a_gap": 100.0}, "partly_crystallised": false, "strongest_bragg_peak_of_the_cations": 0.396, "mean_atom_of_the_channel_faces": {"bonds_to_insulator_anions": 2.312, "bonds_to_insulator_cations": 0.125, "bonds_along_the_face": 0.0, "share_with_under_four_bonds": 0.0}, "largest_force_left_ev_angstrom": 0.065, "quench_ps": 13.8, "structure_from_learned_potential": {"lattice_angstrom": [[12.219, 0.0, 0.0], [0.0, 12.219, 0.0], [0.0, 0.0, 32.887]], "sites_fractional": [["In", 0.0593, 0.0302, 0.489], ["In", 0.247, 0.2453, 0.4451], ["In", 0.9833, 0.5002, 0.4619], ["In", 0.2766, 0.7679, 0.4619], ["In", 0.497, 0.99, 0.4616], ["In", 0.7586, 0.2559, 0.4574], ["In", 0.522, 0.5032, 0.4598], ["In", 0.7269, 0.7319, 0.4731], ["As", 0.1225, 0.3922, 0.4151], ["As", 0.3823, 0.1172, 0.4104], ["As", 0.1235, 0.8854, 0.4257], ["As", 0.387, 0.6284, 0.4171], ["As", 0.6286, 0.3726, 0.4127], ["As", 0.8912, 0.1109, 0.4259], ["As", 0.6346, 0.8729, 0.421], ["As", 0.8712, 0.642, 0.4208], ["In", 0.9931, 0.2448, 0.373], ["In", 0.2418, 0.9933, 0.3703], ["In", 0.005, 0.7605, 0.3736], ["In", 0.259, 0.5102, 0.37], ["In", 0.5021, 0.2523, 0.3678], ["In", 0.76, 0.0052, 0.3737], ["In", 0.5064, 0.7552, 0.3706], ["In", 0.7567, 0.5066, 0.3712], ["As", 0.125, 0.125, 0.3251], ["As", 0.375, 0.375, 0.3251], ["As", 0.125, 0.625, 0.3251], ["As", 0.375, 0.875, 0.3251], ["As", 0.625, 0.125, 0.3251], ["As", 0.875, 0.375, 0.3251], ["As", 0.625, 0.625, 0.3251], ["As", 0.875, 0.875, 0.3251], ["In", 0.0, 0.0, 0.2787], ["In", 0.25, 0.25, 0.2787], ["In", 0.0, 0.5, 0.2787], ["In", 0.25, 0.75, 0.2787], ["In", 0.5, 0.0, 0.2787], ["In", 0.75, 0.25, 0.2787], ["In", 0.5, 0.5, 0.2787], ["In", 0.75, 0.75, 0.2787], ["As", 0.125, 0.375, 0.2322], ["As", 0.375, 0.125, 0.2322], ["As", 0.125, 0.875, 0.2322], ["As", 0.375, 0.625, 0.2322], ["As", 0.625, 0.375, 0.2322], ["As", 0.875, 0.125, 0.2322], ["As", 0.625, 0.875, 0.2322], ["As", 0.875, 0.625, 0.2322], ["In", 0.0, 0.25, 0.1858], ["In", 0.25, 0.0, 0.1858], ["In", 0.0, 0.75, 0.1858], ["In", 0.25, 0.5, 0.1858], ["In", 0.5, 0.25, 0.1858], ["In", 0.75, 0.0, 0.1858], ["In", 0.5, 0.75, 0.1858], ["In", 0.75, 0.5, 0.1858], ["As", 0.125, 0.125, 0.1393], ["As", 0.375, 0.375, 0.1393], ["As", 0.125, 0.625, 0.1393], ["As", 0.375, 0.875, 0.1393], ["As", 0.625, 0.125, 0.1393], ["As", 0.875, 0.375, 0.1393], ["As", 0.625, 0.625, 0.1393], ["As", 0.875, 0.875, 0.1393], ["In", 0.0024, 0.0032, 0.0932], ["In", 0.2445, 0.2534, 0.0897], ["In", 0.0041, 0.4961, 0.0918], ["In", 0.2498, 0.7531, 0.0915], ["In", 0.5016, 0.9944, 0.0924], ["In", 0.7502, 0.2516, 0.0936], ["In", 0.4966, 0.5035, 0.0911], ["In", 0.7468, 0.7484, 0.0928], ["As", 0.1105, 0.37, 0.0371], ["As", 0.3759, 0.1211, 0.0438], ["As", 0.1359, 0.8923, 0.0446], ["As", 0.3765, 0.6338, 0.0428], ["As", 0.6391, 0.3873, 0.0449], ["As", 0.8777, 0.1306, 0.0469], ["As", 0.6135, 0.8586, 0.0442], ["As", 0.8817, 0.6289, 0.047], ["In", 0.9623, 0.2579, 0.9881], ["In", 0.2714, 0.9965, 0.9877], ["In", 0.9796, 0.7869, 0.0068], ["In", 0.2496, 0.504, 0.9994], ["In", 0.5408, 0.2241, 0.0096], ["In", 0.7585, 0.9842, 0.01], ["In", 0.5068, 0.7342, 0.984], ["In", 0.7818, 0.5042, 0.9932], ["Y", 0.2651, 0.3223, 0.6104], ["O", 0.3697, 0.3933, 0.7815], ["O", 0.4821, 0.7062, 0.7627], ["Y", 0.5399, 0.339, 0.7636], ["Y", 0.2917, 0.3769, 0.7171], ["Y", 0.9929, 0.0063, 0.7953], ["O", 0.6469, 0.6088, 0.9754], ["Y", 0.225, 0.7795, 0.9384], ["O", 0.1923, 0.6855, 0.6041], ["O", 0.9523, 0.3219, 0.6972], ["O", 0.6192, 0.2172, 0.6856], ["Y", 0.1057, 0.7931, 0.7414], ["O", 0.9677, 0.114, 0.5333], ["Hf", 0.6788, 0.1073, 0.6396], ["O", 0.7374, 0.7799, 0.5324], ["O", 0.4251, 0.401, 0.5891], ["O", 0.7928, 0.702, 0.7895], ["O", 0.4537, 0.6068, 0.8443], ["Y", 0.5442, 0.5818, 0.7124], ["Y", 0.5174, 0.9944, 0.9457], ["O", 0.9877, 0.0944, 0.7322], ["O", 0.1899, 0.4299, 0.5581], ["O", 0.0634, 0.9122, 0.6836], ["Hf", 0.2176, 0.8097, 0.8355], ["Y", 0.2325, 0.067, 0.8856], ["O", 0.1134, 0.3183, 0.8209], ["O", 0.8028, 0.0415, 0.9044], ["Hf", 0.9114, 0.9868, 0.6932], ["O", 0.6442, 0.0925, 0.9797], ["O", 0.1614, 0.9653, 0.5344], ["Y", 0.543, 0.0653, 0.7198], ["Y", 0.3016, 0.0808, 0.7784], ["O", 0.1502, 0.713, 0.8805], ["Y", 0.6318, 0.784, 0.7787], ["O", 0.8423, 0.8377, 0.6646], ["O", 0.2604, 0.7453, 0.7821], ["O", 0.4493, 0.6297, 0.9344], ["O", 0.6063, 0.8727, 0.8383], ["Y", 0.8083, 0.429, 0.5343], ["O", 0.9303, 0.6787, 0.6002], ["O", 0.3649, 0.2473, 0.6576], ["O", 0.058, 0.0513, 0.8664], ["Y", 0.3864, 0.8202, 0.7245], ["Y", 0.02, 0.4981, 0.7002], ["O", 0.2226, 0.0433, 0.6355], ["O", 0.6316, 0.5967, 0.494], ["O", 0.9999, 0.6422, 0.7664], ["O", 0.6627, 0.6498, 0.8787], ["Y", 0.7532, 0.7227, 0.9274], ["Y", 0.8286, 0.8383, 0.5906], ["Y", 0.5003, 0.2605, 0.5436], ["O", 0.4379, 0.4099, 0.5022], ["O", 0.8272, 0.2706, 0.8819], ["O", 0.7523, 0.0168, 0.5941], ["Y", 0.0206, 0.2391, 0.8744], ["Y", 0.5174, 0.7526, 0.879], ["O", 0.9893, 0.154, 0.9405], ["O", 0.6608, 0.4639, 0.6611], ["Y", 0.7079, 0.1987, 0.9258], ["O", 0.9808, 0.0951, 0.6483], ["O", 0.4683, 0.7232, 0.674], ["O", 0.2103, 0.2037, 0.7393], ["O", 0.9411, 0.1782, 0.8099], ["O", 0.9612, 0.4678, 0.6304], ["O", 0.7226, 0.3337, 0.7559], ["Y", 0.3204, 0.0479, 0.5274], ["Y", 0.9632, 0.2756, 0.6335], ["O", 0.2049, 0.2462, 0.8967], ["Y", 0.5912, 0.4883, 0.8524], ["O", 0.3593, 0.0883, 0.938], ["O", 0.3813, 0.8665, 0.9689], ["O", 0.5709, 0.8967, 0.7328], ["O", 0.9237, 0.4015, 0.7836], ["Y", 0.7968, 0.5769, 0.6354], ["O", 0.2157, 0.4563, 0.6569], ["O", 0.3444, 0.1668, 0.8386], ["Y", 0.3946, 0.0751, 0.6243], ["O", 0.4841, 0.1146, 0.5034], ["O", 0.5872, 0.3119, 0.8298], ["Y", 0.3543, 0.2764, 0.9346], ["Y", 0.5318, 0.4721, 0.9542], ["Y", 0.0838, 0.0444, 0.5941], ["O", 0.722, 0.5267, 0.5771], ["Y", 0.8082, 0.1604, 0.5596], ["O", 0.8697, 0.8071, 0.8862], ["O", 0.3736, 0.4008, 0.9796], ["O", 0.2594, 0.6722, 0.5132], ["O", 0.4339, 0.6613, 0.5691], ["Hf", 0.8288, 0.4342, 0.8974], ["O", 0.018, 0.6752, 0.6872], ["O", 0.3972, 0.4088, 0.8904], ["O", 0.2729, 0.9611, 0.8332], ["O", 0.689, 0.7305, 0.6172], ["O", 0.5364, 0.2675, 0.9477], ["O", 0.703, 0.2681, 0.52], ["O", 0.8439, 0.9222, 0.8192], ["O", 0.5957, 0.8309, 0.9349], ["Y", 0.0659, 0.2983, 0.5348], ["Y", 0.2795, 0.3392, 0.8381], ["O", 0.133, 0.4335, 0.7449], ["O", 0.8679, 0.3787, 0.4722], ["O", 0.9068, 0.3104, 0.565], ["O", 0.1675, 0.9525, 0.9366], ["Y", 0.0586, 0.5027, 0.8085], ["O", 0.7461, 0.0268, 0.6884], ["O", 0.3482, 0.5637, 0.7195], ["O", 0.2037, 0.5773, 0.9439], ["Y", 0.7884, 0.515, 0.7768], ["O", 0.3378, 0.7815, 0.8806], ["Y", 0.7672, 0.3425, 0.694], ["O", 0.0574, 0.8309, 0.8151], ["Y", 0.7871, 0.2676, 0.8149], ["O", 0.1626, 0.9688, 0.759], ["Y", 0.9669, 0.9776, 0.9208], ["O", 0.9946, 0.4224, 0.8923], ["O", 0.5989, 0.5148, 0.7762], ["O", 0.4793, 0.404, 0.7053], ["O", 0.6849, 0.7068, 0.7142], ["O", 0.8297, 0.3517, 0.9626], ["O", 0.3469, 0.1858, 0.569], ["O", 0.6957, 0.1049, 0.8191], ["O", 0.5674, 0.1929, 0.6013], ["O", 0.3715, 0.8944, 0.4885], ["O", 0.8567, 0.5717, 0.9359], ["O", 0.9563, 0.611, 0.8505], ["Hf", 0.728, 0.9806, 0.855], ["Y", 0.524, 0.1531, 0.8372], ["Y", 0.5248, 0.3391, 0.6462], ["Y", 0.3024, 0.6289, 0.6612], ["O", 0.8644, 0.8868, 0.9746], ["Y", 0.1621, 0.0571, 0.6985], ["O", 0.661, 0.424, 0.9119], ["O", 0.374, 0.9462, 0.5767], ["O", 0.482, 0.1573, 0.7711], ["Y", 0.8659, 0.7204, 0.7223], ["Y", 0.616, 0.6621, 0.562], ["O", 0.8377, 0.529, 0.7075], ["Y", 0.3598, 0.5824, 0.7868], ["Y", 0.3448, 0.5169, 0.5432], ["Y", 0.032, 0.6032, 0.9124], ["O", 0.9852, 0.4976, 0.5255], ["O", 0.7888, 0.2328, 0.6284], ["Y", 0.3054, 0.7857, 0.5627], ["O", 0.9937, 0.896, 0.5935], ["O", 0.5464, 0.0025, 0.6531], ["O", 0.0498, 0.7478, 0.9528], ["Y", 0.0605, 0.7838, 0.6389], ["O", 0.3661, 0.0068, 0.7191], ["O", 0.2321, 0.5234, 0.8335], ["O", 0.5886, 0.0735, 0.8926], ["O", 0.2349, 0.7669, 0.6914], ["Hf", 0.912, 0.7567, 0.8292], ["Y", 0.6413, 0.8358, 0.6712], ["O", 0.9282, 0.8796, 0.7435], ["Y", 0.0568, 0.5564, 0.5846], ["O", 0.1694, 0.1753, 0.4939], ["Y", 0.3175, 0.5757, 0.8897], ["Y", 0.0355, 0.2681, 0.7597], ["O", 0.7692, 0.454, 0.8402], ["O", 0.1074, 0.2366, 0.5935]]}, "structure_after_r2scan": {"lattice_angstrom": [[12.219, 0.0, 0.0], [0.0, 12.219, 0.0], [0.0, 0.0, 32.887]], "sites_fractional": [["In", 0.0552, 0.0358, 0.488], ["In", 0.2779, 0.272, 0.4604], ["In", 0.9803, 0.4914, 0.4634], ["In", 0.2697, 0.7626, 0.4619], ["In", 0.4863, 0.9858, 0.4609], ["In", 0.7641, 0.2503, 0.4589], ["In", 0.5099, 0.4897, 0.4586], ["In", 0.7146, 0.7163, 0.475], ["As", 0.1295, 0.3858, 0.4198], ["As", 0.3738, 0.124, 0.4142], ["As", 0.1198, 0.8841, 0.4258], ["As", 0.3835, 0.625, 0.417], ["As", 0.6312, 0.366, 0.4138], ["As", 0.8919, 0.1054, 0.4252], ["As", 0.6316, 0.8681, 0.4231], ["As", 0.8655, 0.6338, 0.4227], ["In", 0.9984, 0.2462, 0.3749], ["In", 0.2417, 0.9952, 0.372], ["In", 0.002, 0.7568, 0.3746], ["In", 0.2533, 0.5047, 0.3709], ["In", 0.4981, 0.2469, 0.3691], ["In", 0.756, 0.0009, 0.3741], ["In", 0.5054, 0.754, 0.3715], ["In", 0.754, 0.5042, 0.3713], ["As", 0.125, 0.125, 0.3251], ["As", 0.375, 0.375, 0.3251], ["As", 0.125, 0.625, 0.3251], ["As", 0.375, 0.875, 0.3251], ["As", 0.625, 0.125, 0.3251], ["As", 0.875, 0.375, 0.3251], ["As", 0.625, 0.625, 0.3251], ["As", 0.875, 0.875, 0.3251], ["In", 0.0, 0.0, 0.2787], ["In", 0.25, 0.25, 0.2787], ["In", 0.0, 0.5, 0.2787], ["In", 0.25, 0.75, 0.2787], ["In", 0.5, 0.0, 0.2787], ["In", 0.75, 0.25, 0.2787], ["In", 0.5, 0.5, 0.2787], ["In", 0.75, 0.75, 0.2787], ["As", 0.125, 0.375, 0.2322], ["As", 0.375, 0.125, 0.2322], ["As", 0.125, 0.875, 0.2322], ["As", 0.375, 0.625, 0.2322], ["As", 0.625, 0.375, 0.2322], ["As", 0.875, 0.125, 0.2322], ["As", 0.625, 0.875, 0.2322], ["As", 0.875, 0.625, 0.2322], ["In", 0.0, 0.25, 0.1858], ["In", 0.25, 0.0, 0.1858], ["In", 0.0, 0.75, 0.1858], ["In", 0.25, 0.5, 0.1858], ["In", 0.5, 0.25, 0.1858], ["In", 0.75, 0.0, 0.1858], ["In", 0.5, 0.75, 0.1858], ["In", 0.75, 0.5, 0.1858], ["As", 0.125, 0.125, 0.1393], ["As", 0.375, 0.375, 0.1393], ["As", 0.125, 0.625, 0.1393], ["As", 0.375, 0.875, 0.1393], ["As", 0.625, 0.125, 0.1393], ["As", 0.875, 0.375, 0.1393], ["As", 0.625, 0.625, 0.1393], ["As", 0.875, 0.875, 0.1393], ["In", 0.0029, 0.0014, 0.0936], ["In", 0.2452, 0.2529, 0.089], ["In", 0.0032, 0.497, 0.0905], ["In", 0.2485, 0.7534, 0.091], ["In", 0.5012, 0.9945, 0.0916], ["In", 0.7503, 0.2511, 0.0932], ["In", 0.4964, 0.5023, 0.0904], ["In", 0.7472, 0.7473, 0.0919], ["As", 0.1107, 0.3669, 0.0373], ["As", 0.374, 0.1196, 0.0437], ["As", 0.1348, 0.8934, 0.0452], ["As", 0.3745, 0.6323, 0.0434], ["As", 0.6368, 0.384, 0.0461], ["As", 0.8759, 0.1243, 0.0486], ["As", 0.6121, 0.8571, 0.0444], ["As", 0.8757, 0.6241, 0.0459], ["In", 0.9622, 0.2463, 0.9898], ["In", 0.2689, 0.9953, 0.9868], ["In", 0.9759, 0.7873, 0.0083], ["In", 0.2509, 0.5004, 0.9986], ["In", 0.5382, 0.2231, 0.0087], ["In", 0.7549, 0.9848, 0.0085], ["In", 0.5028, 0.7305, 0.9842], ["In", 0.7745, 0.4931, 0.9917], ["Y", 0.2535, 0.3143, 0.6081], ["O", 0.3587, 0.3856, 0.7809], ["O", 0.4698, 0.6963, 0.7609], ["Y", 0.5275, 0.3288, 0.7617], ["Y", 0.278, 0.3707, 0.7165], ["Y", 0.9804, 0.0002, 0.7971], ["O", 0.6395, 0.6015, 0.9765], ["Y", 0.224, 0.7764, 0.9387], ["O", 0.1799, 0.6792, 0.6049], ["O", 0.9431, 0.3137, 0.6972], ["O", 0.6062, 0.2091, 0.6853], ["Y", 0.097, 0.7912, 0.7433], ["O", 0.958, 0.1129, 0.5333], ["Hf", 0.6679, 0.0962, 0.6397], ["O", 0.726, 0.7633, 0.5344], ["O", 0.4153, 0.3915, 0.5848], ["O", 0.7803, 0.6922, 0.7898], ["O", 0.4459, 0.6037, 0.8432], ["Y", 0.5302, 0.572, 0.7109], ["Y", 0.5163, 0.9923, 0.9447], ["O", 0.973, 0.0884, 0.7335], ["O", 0.1771, 0.4256, 0.5568], ["O", 0.0496, 0.9037, 0.6867], ["Hf", 0.2101, 0.8061, 0.8356], ["Y", 0.2252, 0.0653, 0.8855], ["O", 0.1035, 0.3141, 0.8211], ["O", 0.7931, 0.0379, 0.9034], ["Hf", 0.8988, 0.98, 0.6949], ["O", 0.6418, 0.0941, 0.979], ["O", 0.1486, 0.9622, 0.5337], ["Y", 0.5346, 0.0554, 0.7199], ["Y", 0.2904, 0.0755, 0.7777], ["O", 0.1417, 0.705, 0.8802], ["Y", 0.6195, 0.7705, 0.7784], ["O", 0.8301, 0.829, 0.6666], ["O", 0.253, 0.7426, 0.7822], ["O", 0.4389, 0.6295, 0.9351], ["O", 0.6035, 0.8556, 0.8382], ["Y", 0.7979, 0.4245, 0.5352], ["O", 0.9211, 0.6724, 0.6047], ["O", 0.3521, 0.2408, 0.6559], ["O", 0.0517, 0.0499, 0.8664], ["Y", 0.3757, 0.8139, 0.7243], ["Y", 0.0153, 0.4868, 0.6957], ["O", 0.2091, 0.0341, 0.6364], ["O", 0.6166, 0.5791, 0.4964], ["O", 0.989, 0.6539, 0.7765], ["O", 0.6533, 0.6322, 0.8831], ["Y", 0.7492, 0.7163, 0.9284], ["Y", 0.8192, 0.828, 0.5922], ["Y", 0.4916, 0.2477, 0.5447], ["O", 0.3977, 0.3832, 0.4936], ["O", 0.8262, 0.2824, 0.8797], ["O", 0.7442, 0.0075, 0.5947], ["Y", 0.0114, 0.2387, 0.8749], ["Y", 0.5114, 0.7441, 0.8799], ["O", 0.98, 0.1496, 0.9399], ["O", 0.6494, 0.4544, 0.6632], ["Y", 0.7161, 0.226, 0.9289], ["O", 0.977, 0.0883, 0.6504], ["O", 0.4564, 0.7138, 0.6734], ["O", 0.1975, 0.1992, 0.7391], ["O", 0.9308, 0.1729, 0.8108], ["O", 0.9492, 0.4593, 0.6298], ["O", 0.7114, 0.3271, 0.7544], ["Y", 0.3104, 0.038, 0.528], ["Y", 0.9549, 0.2668, 0.6333], ["O", 0.2015, 0.2461, 0.8976], ["Y", 0.5751, 0.4766, 0.8502], ["O", 0.3557, 0.0878, 0.9388], ["O", 0.3775, 0.8642, 0.9698], ["O", 0.5605, 0.8861, 0.7329], ["O", 0.9113, 0.3962, 0.7849], ["Y", 0.7856, 0.5685, 0.6372], ["O", 0.1979, 0.4482, 0.6564], ["O", 0.3339, 0.1634, 0.8383], ["Y", 0.3798, 0.0647, 0.6256], ["O", 0.4757, 0.1039, 0.5058], ["O", 0.575, 0.3028, 0.8286], ["Y", 0.3527, 0.275, 0.9334], ["Y", 0.5276, 0.4718, 0.9493], ["Y", 0.0737, 0.0377, 0.5938], ["O", 0.71, 0.5153, 0.5792], ["Y", 0.7965, 0.1546, 0.5603], ["O", 0.8856, 0.7799, 0.8909], ["O", 0.3762, 0.3973, 0.9799], ["O", 0.2484, 0.6643, 0.5127], ["O", 0.4196, 0.6476, 0.5691], ["Hf", 0.829, 0.454, 0.8875], ["O", 0.0143, 0.6685, 0.6929], ["O", 0.402, 0.4101, 0.8905], ["O", 0.2668, 0.9567, 0.8337], ["O", 0.6785, 0.7199, 0.6183], ["O", 0.5359, 0.2677, 0.9472], ["O", 0.6948, 0.2639, 0.5199], ["O", 0.84, 0.9062, 0.8264], ["O", 0.5924, 0.8243, 0.9363], ["Y", 0.0469, 0.291, 0.5329], ["Y", 0.2697, 0.3346, 0.8375], ["O", 0.1191, 0.4311, 0.7454], ["O", 0.8913, 0.3499, 0.4796], ["O", 0.8921, 0.3051, 0.5671], ["O", 0.164, 0.9479, 0.9366], ["Y", 0.0476, 0.4958, 0.809], ["O", 0.7334, 0.0203, 0.6895], ["O", 0.3334, 0.5559, 0.7188], ["O", 0.2007, 0.5688, 0.9437], ["Y", 0.7715, 0.506, 0.7732], ["O", 0.3303, 0.7741, 0.8809], ["Y", 0.7573, 0.3301, 0.6927], ["O", 0.0514, 0.83, 0.8177], ["Y", 0.776, 0.2624, 0.8141], ["O", 0.1503, 0.9668, 0.7597], ["Y", 0.9556, 0.9719, 0.9175], ["O", 0.9918, 0.4207, 0.8943], ["O", 0.5814, 0.5056, 0.7748], ["O", 0.4634, 0.3954, 0.7042], ["O", 0.6749, 0.6933, 0.7143], ["O", 0.8193, 0.3302, 0.9715], ["O", 0.3389, 0.1744, 0.5703], ["O", 0.6867, 0.0979, 0.8175], ["O", 0.5619, 0.1863, 0.6011], ["O", 0.3652, 0.8864, 0.4893], ["O", 0.8497, 0.5635, 0.9378], ["O", 0.9231, 0.5868, 0.8536], ["Hf", 0.7129, 0.9775, 0.855], ["Y", 0.5124, 0.1444, 0.8361], ["Y", 0.513, 0.3298, 0.6459], ["Y", 0.2899, 0.6245, 0.6611], ["O", 0.8623, 0.8849, 0.9748], ["Y", 0.144, 0.0539, 0.6985], ["O", 0.6708, 0.4137, 0.9126], ["O", 0.3586, 0.9353, 0.5781], ["O", 0.4717, 0.1487, 0.7705], ["Y", 0.8572, 0.7144, 0.7238], ["Y", 0.603, 0.6497, 0.5641], ["O", 0.8346, 0.5235, 0.7066], ["Y", 0.3491, 0.5754, 0.7857], ["Y", 0.3287, 0.5079, 0.5399], ["Y", 0.0244, 0.6051, 0.9144], ["O", 0.9674, 0.503, 0.5271], ["O", 0.7809, 0.2201, 0.6304], ["Y", 0.2947, 0.775, 0.563], ["O", 0.9834, 0.8892, 0.5964], ["O", 0.5351, 0.9934, 0.6532], ["O", 0.0572, 0.7359, 0.9588], ["Y", 0.0507, 0.7766, 0.6418], ["O", 0.3573, 0.9991, 0.7196], ["O", 0.2231, 0.5171, 0.8332], ["O", 0.5712, 0.0476, 0.8878], ["O", 0.2249, 0.7634, 0.6912], ["Hf", 0.9071, 0.7428, 0.8284], ["Y", 0.6302, 0.8249, 0.6718], ["O", 0.9127, 0.8762, 0.7459], ["Y", 0.0456, 0.5512, 0.585], ["O", 0.1699, 0.1783, 0.4971], ["Y", 0.3079, 0.5743, 0.8884], ["Y", 0.0228, 0.2626, 0.7601], ["O", 0.747, 0.4483, 0.8346], ["O", 0.0963, 0.23, 0.5926]]}, "definitions": "The barrier for holes is the channel's valence edge less the insulator's, and that for electrons is the insulator's conduction edge less the channel's. By our own rule, the glass's valence edge passes over one filled level for every 20 anions, which in oxides usually puts it 0.2 to 0.7 eV under the highest, and with nitrogen can put it further. Its conduction edge passes over up to as many empty levels that are spread over fewer than ten atoms.", "run_times": ["r²SCAN and HSE06 on the channel's crystal in our DFT code (8 atoms): 52 s on 16 vCPUs (AMD EPYC).", "melt, quench and vibrations of the glass with PET-MAD, 6 runs (102 atoms): 1,525 to 1,653 s each on 4 vCPUs (AMD EPYC).", "r²SCAN relaxation of the glass in our DFT code, 6 runs (102 atoms): 103 to 610 s each on 16 vCPUs (AMD EPYC, Intel Xeon).", "levels of the glass in our DFT code, once with HSE06 and twice with dielectric-dependent PBE0, 6 runs (102 atoms): 237 to 523 s each on 16 vCPUs (AMD EPYC).", "melt and quench of the insulator on the channel with PET-MAD, 10 runs (248 atoms): 1,187 to 2,760 s each on 16 vCPUs (AMD EPYC).", "r²SCAN relaxation of the stack in our DFT code, 10 runs (248 atoms): 306 to 734 s each on 16 vCPUs (AMD EPYC, Intel Xeon)."]}